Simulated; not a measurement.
{"formula": "Ga2SnCl8", "space_group": "C2/m", "property": "electric field gradients and quadrupole couplings", "method": {"name": "r²SCAN+rVV10", "program": "dft", "known_error": "In our tests on 74 crystals, 83 quadrupole couplings of various elements lay typically 10% from the measured ones, and within 25% four times in five, though small ones can be far off."}, "notes": ["The gradients are for atoms at rest. Vzz is the tensor's principal value of largest size. A coupling is the size of eQVzz/h, for the isotope's tabulated quadrupole moment Q (Stone, IAEA, INDC(NDS)-0833, 2021). A site's number counts its element's sites in the structure's order.", "Spin–orbit coupling is left out, which can move the gradients at and beside Sn. In our tests it moved some heavy elements' by next to nothing, and Bi's in Bi₂Se₃ by over half.", "The remaining notes are on the crystal's structure and ground state.", "The gap of a halide in r²SCAN+rVV10 is typically 25 to 35% too narrow, by our tests."], "caution": "Some of these results are doubtful; see the notes after them.", "structure": {"cell": {"a": 12.596, "b": 7.322, "c": 6.787, "beta": 103.71}, "sites": [["Ga", "4i", 0.2033, 0, 0.6799], ["Sn", "2a", 0, 0, 0], ["Cl", "4i", 0.1761, 0, 0.3453], ["Cl", "4i", 0.3774, 0, 0.7898], ["Cl", "8j", 0.1169, 0.2325, 0.7762]], "relaxed_in": "r²SCAN+rVV10", "starting_structure": "a calculated one, made by putting other elements into a structure from the Materials Project or the Crystallography Open Database and relaxing it with the learned potential PET-OMat"}, "values": {"sites": {"Ga": {"Vzz_1e21_V_per_m2": -4.88, "asymmetry": 0.09, "isotope": "69Ga", "quadrupole_coupling_size_MHz": 20.2, "highest_NQR_line_MHz": 10.1}, "Sn": {"Vzz_1e21_V_per_m2": -5.02, "asymmetry": 0.83}, "Cl1": {"Vzz_1e21_V_per_m2": 17.7, "asymmetry": 0.15, "Vzz_axis": "towards a neighbouring Ga", "isotope": "35Cl", "quadrupole_coupling_size_MHz": 35.0, "highest_NQR_line_MHz": 17.6}, "Cl2": {"Vzz_1e21_V_per_m2": 20.1, "asymmetry": 0.1, "Vzz_axis": "towards a neighbouring Ga", "isotope": "35Cl", "quadrupole_coupling_size_MHz": 39.6, "highest_NQR_line_MHz": 19.8}, "Cl3": {"Vzz_1e21_V_per_m2": 14.5, "asymmetry": 0.61, "Vzz_axis": "towards a neighbouring Ga", "isotope": "35Cl", "quadrupole_coupling_size_MHz": 28.7, "highest_NQR_line_MHz": 15.2}}}, "ground_state": {"method": "r²SCAN+rVV10", "program": "dft", "energy_above_hull_meV_per_atom": 26, "magnetic_order": "none"}, "notes_on_the_results": {"notes": ["By Löwdin's projections, Cl1's p orbital along the axis of Vzz holds 1.60 electrons, and the two across it 1.90 each on average; Cl2's p orbital along the axis of Vzz holds 1.59 electrons, and the two across it 1.91 each on average; Cl3's p orbital along the axis of Vzz holds 1.63 electrons, and the two across it 1.86 each on average. These counts move charge from anions to cations, so they compare only between sites with like neighbours, and to about 0.03 electron. In our tests such counts followed large changes of a gradient, but not always those of about 10%.", "Where the asymmetry is near 1, Vzz's sign and axis say little.", "The remaining notes are on the crystal's structure and ground state.", "The crystal's relaxation moved far from the starting structure.", "The crystal lies 26 meV per atom above another structure of this formula, one from Alexandria in space group C2/c."]}, "run_times": {"this_property": ["r²SCAN+rVV10 single point with electric field gradients (11 atoms, 135 k-points): 6 s on 16 vCPUs (Intel Xeon).", "r²SCAN+rVV10 single point (11 atoms, 135 k-points): 9 s on 16 vCPUs (Intel Xeon).", "Together these used 4.0 vCPU-minutes."]}}